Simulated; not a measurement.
{"formula": "RuO2", "space_group": "P4_2/mnm", "property": "band gap", "method": {"name": "HSE06, without phonons or spin–orbit coupling", "program": "dft", "known_error": "In our one test on a magnet of a 4d or 5d metal HSE06's gap was about 2 eV wider than the measured one, and in 44 magnetic insulators of 3d metals it missed by 0.7 eV on average."}, "notes": ["HSE06's band edges were sought on its k-mesh, at points where the ground state's bands lie at or near their edges, and where its own levels pointed to a narrower gap. So a place that symmetry doesn't fix is usually taken from those bands, and is only rough.", "An atomic sphere holds only a third to three quarters of a 4d or 5d ion's spin.", "Coordinates of k are in the reciprocal axes of the conventional cell.", "The remaining notes are on the crystal's structure and ground state.", "Without a U, r²SCAN can turn an insulating oxide or halide with moments into a metal.", "r²SCAN can give a metal moments that are too large, or that the real one lacks, and can choose the wrong order."], "caution": "Some of these results are doubtful; see the notes after them.", "values": {"band_gap_eV": 0.61, "gap_type": "indirect", "valence_top_at": "near k = (0.49, 0.49, 0)", "conduction_bottom_at": "Γ", "least_direct_gap_eV": 0.65, "least_direct_gap_at": "near k = (0.49, 0.49, 0)", "sizes_of_the_largest_moments_within_atomic_spheres_μB": {"Ru": 1.07}}, "measured": ["Measured: band gap 0 eV (a metal, no gap)."], "structure": {"cell": {"a": 4.497, "c": 3.11}, "sites": [["Ru", "2a", 0, 0, 0], ["O", "4f", 0.3045, 0.3045, 0]], "relaxed_in": "r²SCAN", "starting_structure": "a measured one from the Crystallography Open Database"}, "ground_state": {"method": "r²SCAN", "program": "dft", "energy_above_hull_meV_per_atom": 0, "band_gap_eV": 0.0, "magnetic_order": "antiferromagnetic"}, "notes_on_the_results": {"notes": ["HSE06 can hold up moments and open a false gap in a compound of a 4d or 5d metal that is really a metal, as many ruthenates and molybdates are.", "The structure was relaxed as a metal's, since r²SCAN leaves it no gap.", "The remaining notes are on the crystal's structure and ground state.", "The ground state leaves out spin–orbit coupling, which is strong on Ru, and can change or remove the moments, and with them the order and any gap."]}, "run_times": {"this_property": ["HSE06 single point with band energies, 6 runs (6 atoms, 250 k-points, spin-polarised): from 63 s (bands at 8 k-points) to 5.2 min (bands at 9 k-points) on 16 vCPUs, summing to 20 min.", "PBEsol+U single point, 6 runs (6 atoms, 54 k-points, spin-polarised): 4 to 6 s each on 4 vCPUs (Intel Xeon), summing to 30 s.", "PBEsol+U search for the lowest filling of the orbitals (6 atoms, 54 k-points, spin-polarised, light settings): 13 s on 4 vCPUs (Intel Xeon).", "Together these used 5.5 vCPU-hours."]}}